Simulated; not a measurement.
{"formula": "LiBaNb2O6F", "space_group": "I-4m2", "property": "refractive index and optical absorption", "method": {"name": "r²SCAN by independent particles, moved to HSE06's gap, without excitons, local fields, phonons or spin–orbit coupling", "program": "dft", "known_error": "In our tests on 54 crystals with direct gaps over 1.2 eV, it missed the refractive index measured below the gap by 3% on average, while Abbe numbers were about a quarter too high, and absorption near the edge was often only half the measured."}, "notes": ["The onsets share the error of HSE06's gap. In our tests on 25 oxides of early transition metals to which it gave 2 to 4 eV, HSE06 missed the measured gap, mostly an edge of absorption, by 0.4 eV on average, and was usually too wide.", "The remaining notes are on the crystal's structure and ground state.", "The gap in r²SCAN is typically 20 to 30% too narrow, by our tests."], "structure": {"cell": {"a": 3.854, "c": 20.841}, "sites": [["Li", "2a", 0, 0, 0], ["Ba", "2c", 0, 0.5, 0.25], ["Nb", "4f", 0, 0.5, 0.6261], ["O", "4e", 0, 0, 0.149], ["O", "4e", 0, 0, 0.3489], ["O", "4f", 0, 0.5, 0.5415], ["F", "2d", 0, 0.5, 0.75]], "relaxed_in": "r²SCAN", "starting_structure": "a calculated one from the Alexandria database"}, "values": {"refractive_index_at_long_wavelengths": 1.97, "electronic_permittivity": 3.88, "refractive_index_at_589_nm": 2.02, "refractive_index_at_589_nm_by_polarisation": {"across c": 2.03, "along c": 1.99}, "birefringence_at_long_wavelengths": 0.021, "birefringence_at_589_nm": 0.042, "abbe_number": 27, "onset_of_direct_absorption_at_1_per_μm_eV": 4.13, "onset_above_band_gap_eV": 0.8, "onset_of_direct_absorption_at_10_per_μm_eV": 4.34, "direct_absorption_at_589_nm_per_μm": 0, "efficiency_of_an_ideal_solar_cell_0.5_μm_thick_by_direct_absorption_percent": 0.0}, "ground_state": {"method": "r²SCAN", "program": "dft", "energy_above_hull_meV_per_atom": 46, "magnetic_order": "none"}, "notes_on_the_results": {"notes": ["Every transition is moved up by 0.99 eV, which makes the least direct gap 4.13 eV, as in HSE06. The band gap in HSE06 is 3.33 eV, and without phonons nothing is absorbed between the two.", "The transition across r²SCAN's least direct gap, at Γ, is allowed: its Kane energy 2|p|²/m is 1.50 eV, as a mean over polarisations (2.3 across c and 0.00 along c). Several states lie at each end, and the Kane energy is summed over those at one end.", "Some polarisation reaches 1 per μm at 4.13 eV, and at 5.82 eV all of them do, a spread of 1.69 eV. By axis, it is first reached at 4.13 eV across c and 5.82 eV along c.", "Up to 11 eV, the mean ε₂, smoothed by 0.1 eV, has peaks of 2.3 at 5.9 eV, 5.9 at 7.1 eV, 5.2 at 7.7 eV and 5.4 at 10.4 eV."]}, "run_times": {"this_property": ["HSE06 single point with band energies (11 atoms, 72 k-points, bands at 1 k-point): 10 s on 16 vCPUs (Intel Xeon).", "r²SCAN single point with independent-particle optics (11 atoms, 100 k-points, 50-point k-mesh for the optics, 90 bands, k·p interpolation between the k-points): 63 s on 4 vCPUs (Intel Xeon).", "r²SCAN single point with independent-particle optics (11 atoms, 100 k-points, 1 k-point for the optics, 33 empty bands): 11 s on 4 vCPUs (Intel Xeon).", "Together these used 7.6 vCPU-minutes."]}}